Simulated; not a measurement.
{"formula": "ScAsO4", "space_group": "Cmcm", "property": "electric field gradients and quadrupole couplings", "method": {"name": "r²SCAN", "program": "dft", "known_error": "In our tests on 74 crystals, 83 quadrupole couplings of various elements lay typically 10% from the measured ones, and within 25% four times in five, though small ones can be far off."}, "notes": ["The gradients are for atoms at rest. Vzz is the tensor's principal value of largest size. A coupling is the size of eQVzz/h, for the isotope's tabulated quadrupole moment Q (Stone, IAEA, INDC(NDS)-0833, 2021). A site's number counts its element's sites in the structure's order.", "The remaining notes are on the crystal's structure and ground state.", "The gap in r²SCAN is typically 20 to 30% too narrow, by our tests."], "caution": "The crystal's structure or ground state is in some doubt; see the notes after the results.", "values": {"sites": {"Sc": {"Vzz_1e21_V_per_m2": -5.6, "asymmetry": 0.48, "isotope": "45Sc", "quadrupole_coupling_size_MHz": 29.8, "highest_NQR_line_MHz": 6.23}, "As": {"Vzz_1e21_V_per_m2": -5.2, "asymmetry": 0.57, "Vzz_axis": "along c", "isotope": "75As", "quadrupole_coupling_size_MHz": 39.1, "highest_NQR_line_MHz": 20.6}, "O1": {"Vzz_1e21_V_per_m2": 13.3, "asymmetry": 0.21, "isotope": "17O", "quadrupole_coupling_size_MHz": 8.21, "highest_NQR_line_MHz": 2.44}, "O2": {"Vzz_1e21_V_per_m2": 12.3, "asymmetry": 0.36, "isotope": "17O", "quadrupole_coupling_size_MHz": 7.62, "highest_NQR_line_MHz": 2.23}}}, "structure": {"cell": {"a": 5.533, "b": 8.27, "c": 6.686}, "sites": [["Sc", "4a", 0, 0, 0], ["As", "4c", 0, 0.3527, 0.25], ["O", "8f", 0, 0.2437, 0.0415], ["O", "8g", 0.248, 0.9737, 0.25]], "relaxed_in": "r²SCAN", "starting_structure": "a calculated one from the Alexandria database"}, "ground_state": {"method": "r²SCAN", "program": "dft", "energy_above_hull_meV_per_atom": 38, "magnetic_order": "none"}, "notes_on_the_results": {"notes": ["By Löwdin's projections, As's p orbital along the axis of Vzz holds 0.65 electrons, and the two across it 0.66 each on average. These counts move charge from anions to cations, so they compare only between sites with like neighbours, and to about 0.03 electron. In our tests an imbalance of under 0.2 electron followed the gradient poorly.", "The remaining notes are on the crystal's structure and ground state.", "The crystal lies 38 meV per atom above another structure of this formula, one from the Materials Project in space group I4_1/amd."]}, "run_times": {"this_property": ["r²SCAN single point with electric field gradients (12 atoms, 240 k-points): 10 s on 4 vCPUs (AMD EPYC).", "r²SCAN single point (12 atoms, 240 k-points): 14 s on 4 vCPUs (AMD EPYC).", "Together these used 96 vCPU-seconds."]}}